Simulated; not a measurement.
{"formula": "Bi2Mo3O12", "space_group": "P2_1/c", "property": "electronic permittivity and Born charges", "method": {"name": "HSE06 perturbation theory, with the ions held, on the structure from r²SCAN", "program": "dft", "known_error": "In our tests of HSE06 on 19 crystals without moments, the electronic permittivity was typically 2% from the measured one, and at worst 35% too low."}, "notes": ["The indices and the reflectance, at normal incidence, hold well below the gap and above the vibrations, and the polarisability is by Clausius and Mossotti's relation. A single permittivity is a mean over directions, and the single index and the reflectance follow from the mean electronic permittivity. The principal indices are listed lowest first, and the birefringence is their spread.", "Tensors have x along a and y in the plane of a and b, and a Born tensor is that of the atom at its site's listed position, with a row for each direction of the field. An element's sites are numbered in the structure's order.", "The structure's stability wasn't tested in HSE06.", "The values leave out spin–orbit coupling.", "The remaining notes are on the crystal's structure and ground state.", "With spin–orbit coupling a gap in r²SCAN is usually too narrow, so it needn't be nearer the real one than the gap without."], "caution": "The crystal's structure or ground state is in some doubt; see the notes after the results.", "structure": {"cell": {"a": 7.709, "b": 11.463, "c": 11.951, "beta": 114.61}, "sites": [["Bi", "4e", 0.09, 0.1294, 0.4181], ["Bi", "4e", 0.2634, 0.6329, 0.7562], ["Mo", "4e", 0.0435, 0.6139, 0.4191], ["Mo", "4e", 0.2601, 0.1321, 0.8006], ["Mo", "4e", 0.4241, 0.6501, 0.1073], ["O", "4e", 0.0444, 0.2087, 0.8007], ["O", "4e", 0.0606, 0.0542, 0.2394], ["O", "4e", 0.1276, 0.2108, 0.0783], ["O", "4e", 0.1345, 0.5493, 0.5777], ["O", "4e", 0.1564, 0.0584, 0.6603], ["O", "4e", 0.2219, 0.6962, 0.1489], ["O", "4e", 0.2319, 0.7043, 0.4328], ["O", "4e", 0.2962, 0.5606, 0.9791], ["O", "4e", 0.3035, 0.0289, 0.9111], ["O", "4e", 0.3754, 0.2069, 0.4284], ["O", "4e", 0.4568, 0.0503, 0.2799], ["O", "4e", 0.4881, 0.185, 0.7973]], "relaxed_in": "r²SCAN", "starting_structure": "a calculated one from the Materials Project"}, "values": {"electronic_permittivity": 4.75, "refractive_index": 2.18, "principal_refractive_indices": [2.126, 2.152, 2.256], "birefringence": 0.13, "reflectance_below_the_gap": 0.137, "electronic_polarisability_Å3_per_formula_unit": 31.8, "electronic_permittivity_tensor": [[5.09, 0, -0.03], [0, 4.52, 0], [-0.03, 0, 4.63]], "born_charges_e": [{"site": "Bi1", "mean": 5.46, "tensor": [[5.93, -0.41, -0.46], [-0.47, 5.12, 0.28], [-0.34, 0.27, 5.32]]}, {"site": "Bi2", "mean": 5.21, "tensor": [[5.63, -0.04, -0.51], [-0.27, 5.06, -0.27], [-0.05, -0.44, 4.95]]}, {"site": "Mo1", "mean": 5.39, "tensor": [[4.78, 0.25, -0.1], [-0.09, 5.14, 0.18], [-0.91, 0.26, 6.24]]}, {"site": "Mo2", "mean": 5.19, "tensor": [[6.33, 0.56, 0.31], [0.11, 4.62, 0.42], [0.06, 0.62, 4.63]]}, {"site": "Mo3", "mean": 6.06, "tensor": [[7.46, 0.2, 0.56], [-0.29, 5.38, 0.08], [0.68, 0.69, 5.34]]}, {"site": "O1", "mean": -2.63, "tensor": [[-4.21, 0.65, -0.28], [0.71, -2.47, -0.67], [0.22, -0.48, -1.21]]}, {"site": "O2", "mean": -2.68, "tensor": [[-1.21, 0.38, 0.36], [0.35, -2.13, 0.37], [0.43, 0.44, -4.69]]}, {"site": "O3", "mean": -1.81, "tensor": [[-1.88, -1.31, 0.32], [-1.37, -2.19, 0.37], [0.51, 0.54, -1.37]]}, {"site": "O4", "mean": -2.49, "tensor": [[-1.07, -0.58, 0.22], [-0.63, -2.01, 0.33], [0.19, 0.34, -4.4]]}, {"site": "O5", "mean": -2.1, "tensor": [[-1.07, -0.25, -0.24], [-0.35, -1.8, -1.31], [0.02, -1.0, -3.43]]}, {"site": "O6", "mean": -2.88, "tensor": [[-5.08, 0.51, 0.25], [0.79, -2.32, -0.95], [0.39, -0.61, -1.24]]}, {"site": "O7", "mean": -1.85, "tensor": [[-2.31, -1.46, -0.3], [-1.35, -1.96, -0.22], [0.05, -0.15, -1.28]]}, {"site": "O8", "mean": -2.45, "tensor": [[-1.36, -0.81, -0.49], [-0.74, -2.34, -1.3], [-0.42, -1.66, -3.67]]}, {"site": "O9", "mean": -1.36, "tensor": [[-0.95, -0.65, 0.41], [-0.6, -1.72, 1.03], [0.41, 1.01, -1.42]]}, {"site": "O10", "mean": -2.58, "tensor": [[-4.96, 0.61, 0.23], [0.64, -1.72, 0.42], [-0.32, 0.53, -1.05]]}, {"site": "O11", "mean": -1.86, "tensor": [[-1.17, -0.92, -0.57], [-0.79, -2.61, -1.33], [-0.68, -1.61, -1.8]]}, {"site": "O12", "mean": -2.62, "tensor": [[-4.88, -0.91, 0.28], [-0.72, -2.05, -0.64], [-0.24, -0.79, -0.93]]}]}, "ground_state": {"method": "r²SCAN", "program": "dft", "energy_above_hull_meV_per_atom": 0, "magnetic_order": "none"}, "notes_on_the_results": {"notes": ["The remaining notes are on the crystal's structure and ground state.", "The ground state's band edges weren't searched for again with spin–orbit coupling, so its gap with that may be too wide.", "Without spin–orbit coupling, a wide gap in r²SCAN of an oxide of Bi is typically within about 10% of the measured edge of absorption."]}, "run_times": {"this_property": ["HSE06 single point (68 atoms, 6 k-points): 73 s on 16 vCPUs (AMD EPYC).", "HSE06 DFPT permittivity and Born charges with their ground state (68 atoms, 6 k-points, further k-points of its own for the field's response): 6.0 min on 32 vCPUs (AMD EPYC).", "Together these used 3.5 vCPU-hours."]}}